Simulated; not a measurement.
{"material": "amorphous SiO₂/largely crystalline HfO₂ with an oxide layer of 75% Sr and 25% Al", "family": "dipole layers between amorphous silica and largely crystalline hafnia", "design": {"dopant": "Al", "codopant": "Sr", "share": 75}, "added_cations_1e14_per_cm2": {"Al": 1.81, "Sr": 5.44}, "method": "Learned potentials made this structure. NEP89 quenched the two films, and PET-MAD relaxed them, and then, with every mass set to 25 u, melted the middle of the stack at 5000 K, held it at 3200 K for 4.5 ps, cooled it to 1400 K in 9 ps and then to 100 K, and relaxed it. r²SCAN at 500 eV (PAW, Γ point, dipole correction) then relaxed it for up to 12 steps, towards 0.12 eV/Å. Atoms tagged 0 stayed where the potentials put them, and those tagged 2 moved as one body. The undoped stacks' and crystalline oxides' values were calculated beforehand in the DFT code, with the same PAW files. A threshold shift is the vacuum step of a blank, which is the same stack with a layer of HfO₂, less this stack's.", "check_against_measurements": "This method missed its check: for six elements, differences between mean shifts were 0.32 V off, where 0.25 was allowed and predicting no change gives 0.44. That supports a large change's direction, and not its size. The other quantities are unchecked. Measured with Al alone, in other stacks: +40 mV for each 10¹⁴/cm² (Suarez-Segovia et al., IEEE Electron Device Letters), and +0.12 V for 0.56 nm of its oxide (Zheng et al., IEEE Transactions on Electron Devices, 2022). Measured with Sr alone, in other stacks: the most negative of five caps of unknown dose (Kirsch et al., Applied Physics Letters, 2008), whose shifts were 0.25 to 0.6 V in size (Sivasubramani et al., VLSI Symposium 2007).", "limits": "There is no silicon channel, gate metal or fixed charge, and the layer was put at the interface by hand. The potentials have no explicit long-range electrostatics. PET-MAD's energies favour large dipoles more than r²SCAN's do, so it probably exaggerates differences between layers. The slab's free faces can set its gap. The melt's height is fixed by an assumed volume for each oxide, which the added thickness mostly repeats.", "note": "This is one small glass. Its step scatters from glass to glass by 0.6 to 1.2 V, depending on the layer, so only the mean of many is a prediction. A state's shares are as the DFT code divides it among the atoms, and another division would give other shares.", "zero_of_the_shifts": "The blank only adds HfO₂ to HfO₂, which should shift nothing, yet its vacuum step lies 0.26 ± 0.05 V from that of the stack with no layer, for an unknown cause. So the zero of these shifts is unsure by about that much, and those from the blank were mostly more negative than the measured ones.", "threshold_shift_of_all_cells_V": {"mean": -0.864, "standard_error": 0.083, "cells": 128, "mean_from_the_stack_with_no_layer": -0.599}, "r2SCAN": {"vacuum_step_hafnia_less_silica_eV": -0.387, "slab_gap_eV": 4.192, "highest_filled_state_shares": {"O": 0.95, "Si": 0.0, "Hf": 0.04, "Sr": 0.0, "Al": 0.0}, "lowest_empty_state_shares": {"O": 0.66, "Si": 0.17, "Hf": 0.08, "Sr": 0.08, "Al": 0.01}, "threshold_shift_V": -0.952, "largest_force_left_eV_per_angstrom": 0.049, "dopants": {"Al": {"effective_coordination_number": 4.61, "oxygen_bond_angstrom": 1.845, "share_of_its_oxygens_on_Si": 0.5, "share_of_its_oxygens_on_Hf": 0.6}, "Sr": {"effective_coordination_number": 4.93, "oxygen_bond_angstrom": 2.535, "share_of_its_oxygens_on_Si": 0.74, "share_of_its_oxygens_on_Hf": 0.52}}, "Si_O_Si_bridges": 36, "oxygens_on_one_Si": 24, "O_O_bonds": 0}, "structure_from_the_learned_potentials": {"cell_angstrom": [10.5, 10.5, 29.0], "elements": "O Si O O O O Si O O O Si O O O Si O O Si O Si O Si O O O Si O Si Si O Si Si O O O O Si O O O O O Si O O O O O Si Si Si Si O O O O O O O O Si O O Si Si Si O O Si O Si O Hf O O O Hf Hf Hf O O O Hf Hf O O O Hf Hf O O Hf O O O O Hf O O Hf Hf Hf O O O O O O Hf O Hf O O O O O Hf O Hf Hf O Hf O Hf O O O O O O Hf O Hf O O O O O Hf Hf O O O O O Sr O O Al Sr Sr Sr Sr O Sr O Al O O O O", "tags": "10101111011001011011101010001011110111000010000100101010010000010110110022222221112212211212111112211222112221112121212121212121221122121211121111111111111111111", "positions_angstrom": [[4.818, 3.924, 13.633], [9.276, 6.598, 8.786], [1.085, 10.057, 9.847], [2.996, 5.014, 5.069], [8.553, 9.818, 10.231], [1.616, 1.697, 13.702], [8.434, 2.96, 11.705], [6.618, 1.879, 13.928], [1.563, 6.036, 6.8], [8.791, 6.451, 10.325], [0.564, 1.77, 12.544], [9.256, 2.443, 7.354], [2.486, 1.594, 8.794], [8.878, 0.529, 15.819], [8.118, 1.306, 7.243], [5.985, 10.423, 10.556], [4.086, 8.75, 14.845], [5.619, 5.34, 8.34], [3.311, 0.478, 11.086], [2.523, 0.232, 9.688], [5.23, 2.193, 11.705], [3.418, 9.474, 7.323], [10.44, 7.992, 11.609], [8.483, 7.932, 8.268], [9.886, 0.776, 18.225], [4.455, 5.193, 5.772], [5.246, 6.572, 5.41], [1.819, 4.564, 6.136], [8.123, 4.616, 16.787], [4.248, 5.209, 7.43], [5.375, 9.17, 13.969], [0.32, 3.782, 10.259], [9.187, 3.611, 10.44], [7.859, 1.557, 11.261], [0.328, 7.123, 8.732], [2.41, 6.475, 13.131], [10.303, 0.686, 16.573], [0.577, 5.303, 10.848], [0.644, 3.569, 8.641], [4.739, 2.2, 7.486], [10.146, 8.079, 6.358], [4.772, 8.794, 6.747], [4.846, 0.633, 11.581], [6.522, 4.073, 7.821], [7.016, 1.912, 6.209], [3.622, 9.763, 8.926], [6.17, 6.789, 7.868], [0.689, 9.958, 16.094], [5.922, 2.996, 6.73], [5.887, 7.631, 6.494], [7.469, 0.526, 10.106], [8.675, 8.676, 6.842], [4.863, 10.415, 13.006], [8.685, 10.321, 6.891], [1.007, 2.635, 11.181], [0.257, 4.085, 6.033], [2.465, 3.141, 6.658], [7.256, 3.835, 12.413], [2.119, 8.528, 7.176], [7.323, 1.287, 8.657], [10.026, 3.853, 7.487], [3.101, 0.407, 6.59], [5.366, 3.873, 5.47], [1.808, 5.902, 14.476], [0.922, 7.451, 7.239], [5.899, 2.959, 13.002], [2.789, 5.308, 15.655], [9.201, 5.213, 7.887], [10.034, 6.434, 11.486], [5.463, 5.6, 9.922], [3.167, 1.871, 7.338], [7.318, 8.254, 6.004], [9.648, 2.423, 22.401], [8.293, 9.427, 23.862], [3.042, 5.923, 23.872], [8.292, 5.922, 23.863], [9.66, 5.922, 22.395], [6.991, 4.17, 23.501], [9.66, 9.424, 22.393], [9.646, 5.953, 20.344], [0.497, 2.185, 16.568], [8.557, 7.938, 18.522], [1.746, 7.672, 23.502], [6.997, 7.673, 23.493], [7.021, 1.04, 18.055], [8.234, 0.687, 21.911], [5.843, 2.425, 23.93], [7.012, 1.295, 15.751], [3.366, 7.665, 19.74], [2.984, 4.165, 21.92], [9.334, 5.848, 12.825], [1.738, 0.675, 23.509], [4.073, 2.386, 20.268], [4.126, 9.486, 20.347], [1.426, 4.31, 18.138], [4.159, 5.722, 20.28], [2.68, 0.395, 19.848], [0.59, 2.423, 23.931], [5.513, 4.17, 22.117], [9.404, 4.464, 14.244], [0.044, 2.829, 18.455], [4.408, 5.923, 22.399], [0.264, 4.17, 22.118], [5.852, 5.928, 23.921], [6.553, 3.494, 19.323], [1.543, 2.26, 19.707], [2.996, 7.675, 21.917], [5.512, 0.677, 22.117], [4.396, 2.424, 22.408], [9.156, 2.548, 20.14], [8.34, 0.501, 19.678], [3.311, 7.423, 17.725], [5.853, 9.421, 23.923], [0.814, 4.563, 14.295], [5.523, 7.674, 22.105], [3.783, 0.658, 18.244], [6.991, 0.676, 23.5], [1.787, 6.338, 19.597], [4.407, 9.425, 22.401], [7.288, 7.854, 19.953], [3.034, 2.426, 23.89], [10.499, 7.64, 19.588], [8.235, 4.164, 21.913], [2.781, 4.042, 19.762], [0.601, 5.926, 23.926], [9.562, 9.436, 20.333], [3.042, 9.426, 23.873], [0.315, 7.34, 17.702], [0.264, 0.677, 22.118], [2.983, 0.687, 21.922], [1.836, 6.213, 17.289], [5.533, 7.482, 18.951], [1.739, 4.17, 23.508], [8.284, 2.425, 23.88], [1.719, 9.091, 19.636], [0.275, 7.674, 22.108], [6.711, 5.301, 17.084], [8.248, 7.675, 21.908], [5.272, 2.127, 18.44], [5.649, 5.368, 18.779], [6.863, 9.777, 20.046], [0.6, 9.42, 23.924], [4.134, 4.004, 18.248], [9.593, 2.732, 12.901], [7.118, 5.758, 20.06], [4.883, 9.194, 17.123], [9.0, 5.642, 15.832], [1.036, 7.061, 15.321], [10.254, 9.639, 10.906], [1.851, 9.234, 14.095], [3.012, 2.899, 15.344], [4.53, 5.902, 12.371], [6.665, 7.869, 10.483], [10.492, 0.296, 12.204], [9.307, 8.156, 16.144], [8.137, 3.34, 15.726], [8.127, 4.233, 20.003], [8.914, 4.197, 18.179], [5.261, 2.099, 16.433], [5.911, 8.021, 12.927], [6.399, 9.843, 15.137]]}, "structure_after_r2SCAN": {"cell_angstrom": [10.5, 10.5, 29.0], "elements": "O Si O O O O Si O O O Si O O O Si O O Si O Si O Si O O O Si O Si Si O Si Si O O O O Si O O O O O Si O O O O O Si Si Si Si O O O O O O O O Si O O Si Si Si O O Si O Si O Hf O O O Hf Hf Hf O O O Hf Hf O O O Hf Hf O O Hf O O O O Hf O O Hf Hf Hf O O O O O O Hf O Hf O O O O O Hf O Hf Hf O Hf O Hf O O O O O O Hf O Hf O O O O O Hf Hf O O O O O Sr O O Al Sr Sr Sr Sr O Sr O Al O O O O", "tags": "10101111011001011011101010001011110111000010000100101010010000010110110022222221112212211212111112211222112221112121212121212121221122121211121111111111111111111", "positions_angstrom": [[4.906, 3.886, 13.611], [9.276, 6.598, 8.786], [1.096, 10.048, 9.808], [2.996, 5.014, 5.069], [8.579, 9.802, 10.188], [1.709, 1.645, 13.635], [8.488, 2.895, 11.687], [6.686, 1.784, 13.785], [1.563, 6.036, 6.8], [8.793, 6.436, 10.31], [0.627, 1.738, 12.508], [9.256, 2.443, 7.354], [2.486, 1.594, 8.794], [8.902, 0.454, 15.631], [8.118, 1.306, 7.243], [5.999, 10.405, 10.513], [4.134, 8.646, 14.705], [5.619, 5.34, 8.34], [3.324, 0.487, 11.07], [2.528, 0.233, 9.683], [5.266, 2.188, 11.638], [3.418, 9.474, 7.323], [10.461, 7.985, 11.547], [8.483, 7.932, 8.268], [9.864, 0.748, 18.036], [4.455, 5.193, 5.772], [5.246, 6.572, 5.41], [1.819, 4.564, 6.136], [8.056, 4.598, 16.608], [4.248, 5.209, 7.43], [5.427, 9.124, 13.876], [0.345, 3.766, 10.255], [9.219, 3.563, 10.422], [7.899, 1.505, 11.247], [0.328, 7.123, 8.732], [2.386, 6.426, 12.922], [10.313, 0.646, 16.402], [0.576, 5.292, 10.812], [0.644, 3.569, 8.641], [4.739, 2.2, 7.486], [10.146, 8.079, 6.358], [4.772, 8.794, 6.747], [4.869, 0.629, 11.54], [6.522, 4.073, 7.821], [7.016, 1.912, 6.209], [3.622, 9.763, 8.926], [6.17, 6.789, 7.868], [0.728, 9.931, 15.961], [5.922, 2.996, 6.73], [5.887, 7.631, 6.494], [7.486, 0.499, 10.088], [8.675, 8.676, 6.842], [4.882, 10.38, 12.944], [8.685, 10.321, 6.891], [1.058, 2.621, 11.152], [0.257, 4.085, 6.033], [2.465, 3.141, 6.658], [7.336, 3.802, 12.393], [2.119, 8.528, 7.176], [7.323, 1.287, 8.657], [10.026, 3.853, 7.487], [3.101, 0.407, 6.59], [5.366, 3.873, 5.47], [1.786, 5.887, 14.282], [0.922, 7.451, 7.239], [5.96, 2.922, 12.947], [2.792, 5.343, 15.459], [9.201, 5.213, 7.887], [10.052, 6.43, 11.454], [5.478, 5.593, 9.918], [3.167, 1.871, 7.338], [7.318, 8.254, 6.004], [9.539, 2.387, 22.156], [8.184, 9.39, 23.616], [2.933, 5.886, 23.626], [8.184, 5.886, 23.618], [9.552, 5.885, 22.149], [6.882, 4.134, 23.255], [9.551, 9.388, 22.147], [9.542, 5.898, 20.091], [0.46, 2.163, 16.377], [8.44, 7.881, 18.259], [1.637, 7.636, 23.256], [6.889, 7.637, 23.247], [7.013, 1.047, 17.836], [8.125, 0.65, 21.666], [5.734, 2.388, 23.684], [7.042, 1.243, 15.631], [3.271, 7.645, 19.506], [2.875, 4.129, 21.675], [9.328, 5.87, 12.777], [1.629, 0.638, 23.263], [4.007, 2.356, 20.029], [4.04, 9.461, 20.085], [1.362, 4.291, 17.917], [4.054, 5.679, 20.02], [2.584, 0.36, 19.604], [0.481, 2.387, 23.685], [5.404, 4.134, 21.871], [9.4, 4.434, 14.135], [-0.019, 2.817, 18.25], [4.299, 5.887, 22.153], [0.156, 4.134, 21.873], [5.744, 5.892, 23.676], [6.498, 3.48, 19.098], [1.476, 2.235, 19.485], [2.888, 7.639, 21.672], [5.403, 0.641, 21.871], [4.287, 2.388, 22.162], [9.092, 2.526, 19.918], [8.282, 0.472, 19.46], [3.19, 7.476, 17.495], [5.745, 9.385, 23.677], [0.809, 4.532, 14.144], [5.414, 7.638, 21.859], [3.714, 0.652, 18.013], [6.882, 0.639, 23.255], [1.687, 6.337, 19.34], [4.299, 9.388, 22.155], [7.198, 7.837, 19.712], [2.925, 2.39, 23.644], [10.406, 7.598, 19.343], [8.126, 4.128, 21.667], [2.721, 3.994, 19.519], [0.492, 5.89, 23.68], [9.443, 9.376, 20.084], [2.933, 9.39, 23.627], [0.219, 7.33, 17.46], [0.155, 0.641, 21.872], [2.874, 0.65, 21.677], [1.757, 6.224, 17.072], [5.442, 7.437, 18.716], [1.631, 4.134, 23.262], [8.176, 2.388, 23.635], [1.615, 9.073, 19.412], [0.166, 7.637, 21.863], [6.627, 5.262, 16.853], [8.139, 7.639, 21.662], [5.221, 2.099, 18.229], [5.576, 5.33, 18.563], [6.77, 9.768, 19.75], [0.491, 9.384, 23.679], [4.077, 3.943, 17.995], [9.655, 2.66, 12.863], [7.019, 5.744, 19.85], [4.877, 9.184, 17.0], [8.96, 5.619, 15.679], [0.993, 7.051, 15.093], [10.272, 9.624, 10.87], [1.908, 9.255, 13.984], [3.048, 2.921, 15.283], [4.588, 5.899, 12.426], [6.678, 7.85, 10.47], [10.547, 0.267, 12.164], [9.239, 8.167, 15.896], [8.111, 3.299, 15.582], [8.072, 4.248, 19.78], [8.854, 4.199, 17.99], [5.252, 2.049, 16.231], [6.0, 8.012, 12.824], [6.438, 9.779, 15.04]]}, "run_times": ["melt and quench of 2 cells with the learned potential PET-MAD, 64 runs (161 atoms): 2,512 to 5,317 s each on 4 vCPUs (AMD EPYC, Intel Xeon).", "r²SCAN relaxation, 128 runs (161 atoms): 124 to 1,238 s each on 16 vCPUs (AMD EPYC, Intel Xeon).", "HSE06 single point, 4 runs (161 atoms): 548 to 778 s each on 16 vCPUs (AMD EPYC, Intel Xeon)."]}